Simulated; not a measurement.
{"formula": "Nb3Cr2Ru", "space_group": "P4/mmm", "property": "magnetic ground state among collinear orders", "method": {"name": "r²SCAN", "program": "dft", "known_error": "On metals of V to Ni other than oxides and halides in our tests, it told rightly whether a magnet has a net moment or is an antiferromagnet in 82 of 96, made strong magnets' net moments 14% too large on average, and gave moments to 13 of 22 that have no magnetic order. Its competing phases and elements may have used any of our builds. Put on one zero, their energies agreed within 0.13 meV per atom in nine of ten, but about one magnetic run in fifty ended in another state."}, "notes": ["The moments are spins alone, and a site's is that within a sphere whose radius is about 0.4 of its atom's shortest bond.", "A label such as Nb1 counts that element's sites, in the structure's order.", "Moments that are too large can reverse the polarisation's sign, as they do in iron.", "r²SCAN puts the magnetic metals Cr, Fe and Co too low in energy beside many of their compounds, so one that has been made can seem unstable, most of all where that element is among its competing phases.", "In our tests r²SCAN made most magnetic metals' net moments too large, a few by over half. A weak moment can be several times too large, and even a large one may not be real."], "caution": "Some of these results are doubtful; see the notes after them.", "structure": {"cell": {"a": 3.111, "c": 9.38}, "sites": [["Nb", "1a", 0, 0, 0], ["Nb", "2g", 0, 0, 0.3262], ["Cr", "2h", 0.5, 0.5, 0.1667], ["Ru", "1d", 0.5, 0.5, 0.5]], "relaxed_in": "r²SCAN", "starting_structure": "a guess, made by putting other elements into a known structure and scaling its cell"}, "values": {"magnetic_order": "ferromagnetic", "kind_of_order_is_decided_in_this_method": true, "net_moment_μB_per_formula_unit": 0.77, "magnetisation_T": 0.098, "site_moments_μB": {"Nb1": -0.32, "Nb2": -0.17, "Cr": 0.81}, "spin_polarisation_at_fermi_level_percent": -37, "list_of_orders": [{"order": "parallel spins", "energy_meV_per_magnetic_atom": 0}, {"order": "spins opposed in all of the Cr–Nb1 pairs at 2.70 Å and all of the Cr–Cr pairs at 6.25 Å", "energy_meV_per_magnetic_atom": 12.7}, {"order": "no moments", "energy_meV_per_magnetic_atom": 34}]}, "ground_state": {"method": "r²SCAN", "program": "dft", "energy_above_hull_meV_per_atom": 111}, "notes_on_the_results": {"notes": ["By their coarse meshes of k-points, the list's energies can be several meV off.", "The polarisation is averaged over about 0.1 eV, and is negative since it favours the minority spin.", "The opposed moments on Nb are too small to count in the order's name, and over 0.5 μB they would make it ferrimagnetic.", "This is the lowest state found from 20 collinear starts. The list's distances and energies, per Cr, are from rougher runs with fewer k-points, on the structure relaxed from parallel spins. With the two compared states relaxed and with the full k-points, the best other state lies 12.3 meV per Cr higher."]}}